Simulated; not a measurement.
{"film": "amorphous InGaZnO₄ of low density (5.53 g/cm³)", "defect": "two H in an oxygen vacancy", "method": "Plane-wave PAW DFT in VASP 6.6.1, with the potentials In_d, Ga_d_GW, Zn, O and H, at 450 eV, in a periodic amorphous cell of about 72 metal atoms, made self-consistent at the one k-point (¼, ¼, ¼). Each run begins with a rough one in PBEsol, which in a charged cell gives a BRMIX warning, as it starts from neutral atoms. Every run is a single point at a structure that r²SCAN relaxed in our DFT code, in a cell that a learned potential had quenched. A defect's structure is a minimum from a search about one site. It needn't be the lowest there, nor its charge the stable one. The cell has one defect for about 100 O, and a uniform background cancels any charge. Its O are matched to the perfect film's by the least movement, which also names any vacant site, and a distance from the defect is from the nearest of that site and its H. r²SCAN and LAK are meta-GGAs, and HSE06 is a screened hybrid. A quadrupole coupling, as NMR sees it, is C_Q = eQV_zz/h, where V_zz is the largest principal value in size of the electric field gradient at the nucleus, with the atoms at rest and no spin. η is that tensor's asymmetry, from 0 to 1, and near 1 the sign of C_Q means little. Q is 2.85783 for ²H, −25.58 for ¹⁷O, 772 for ¹¹⁵In, 107 for ⁷¹Ga and 122 for ⁶⁷Zn, in mb (Pyykkö, Mol. Phys. 116, 1328, 2018), the last good to 8%. The cores are frozen, so their polarisation is left out. The atoms described are any H, any hydroxyl's O, the nearest metal to any H on metal and, where electrons are trapped, the nearby metal or pair of metals whose spheres gain most s electrons in r²SCAN. Beside an H, those must also match the metals that hold the electrons in our DFT code. If that leaves no O or no metal, the most changed one is added, which is that within 4 Å whose 1s level the defect moves most, up or down. In, Ga and Zn count as bonded to O within 2.65, 2.35 and 2.5 Å, and to H within 2.45, 2.2 and 2.25, and H to O within 1.3.", "film's_making": "The film is modelled by 8 cubic, periodic and stoichiometric cells of 168 atoms, with no surface and no hydrogen of their own. A learned potential cooled each from a melt, at 10 K/ps from 1,900 to 700 K, in a swollen box that it then released, which left it less dense, with wider voids. r²SCAN relaxed the cells to zero pressure, though a cube keeps a shear stress of about 1 GPa, and aged them: it put a vacancy (neutral, and +2) or a proton at each O, or a hydride beside each metal atom, relaxed, undid that and relaxed again, and kept any form that was over 0.04 eV lower with no O–O or metal–metal bond. A wider search can still find lower ones. A sputtered or ALD film isn't made so, and its structure may differ.", "known_errors": "Against PySCF's r²SCAN with all electrons in 11 small molecules, the gradients at In, Ga and Zn were on average 10 to 12% too small with the usual potentials, and 2 to 4% with semicore ones, which free the next s and p shells. With either they were about 4% too small at O, and 3% too large at H. In four cells of amorphous InGaZnO₄, semicore potentials raised In's by 10%, Ga's by 9% and Zn's by 4%. No value here is corrected for that. In five defects' cells with the usual potentials, a cutoff of 600 eV or four k-points moved an element's in r²SCAN by under 1% on average. No larger cell was tried, and no second code has repeated a film.", "lab_check": "Against seven measured couplings of Zn, Ga and O in crystalline oxides and hydroxides, r²SCAN's median miss was 20%, which misses our bar of 15%, LAK's 20% and HSE06's 18%. r²SCAN's were 20 to 26% too small at three Ga, 43% at the one Zn, and up to 17% too large at three O. With semicore potentials, which we tried afterwards, its median miss was 18%. We found none at In or H, or in a film.", "series": "Quadrupole couplings: pairs of H in oxygen vacancies in amorphous InGaZnO₄ of low density (5.53 g/cm³)", "cell": {"name": "cell 7, site 136", "atoms_with_no_defect": "In24 Ga24 Zn24 O96", "side_Å": 13.14, "film's_density_g/cm³": 5.53}, "charge": "0", "hydrogen_is": "two H on metals", "metals_about_the_vacant_site_in_the_perfect_film": "InGaZn", "atoms_within_4_Å_of_the_defect_or_described_below,_by_their_numbers_in_this_cell,_xyz_in_Å": "the vacant site: -1.64 1.49 -0.44; H 167: 0.00 0.00 0.00; H 168: -2.29 0.62 -1.66; Zn 54: 1.22 1.07 0.14; In 4: -3.95 0.87 -1.44; In 16: -0.66 -1.54 -0.88; O 109: -0.88 1.72 -3.28; O 156: -1.43 3.98 -1.05; Zn 57: -1.28 2.64 1.83; Ga 31: -0.25 3.04 -2.17; O 162: 0.58 1.84 1.94; O 130: -2.33 -1.46 0.32; O 128: 0.37 -1.04 -2.60; O 154: -2.79 1.65 2.26; O 131: -4.18 0.13 -3.95; O 152: 1.15 2.53 -1.19; O 108: -1.06 -0.74 2.79; O 153: 3.03 0.52 0.19; Ga 41: -0.26 0.09 -3.91; Zn 62: -2.88 -0.40 1.81; O 83: -4.53 0.18 0.58; O 122: -2.06 -2.56 -2.25; O 99: -4.59 2.81 -0.76; In 5: -3.11 -1.67 -3.87; Ga 38: 0.22 0.53 3.25; O 147: 2.29 -1.89 1.44; O 101: 0.10 -3.33 -0.09; Zn 67: -3.39 4.31 -1.31; O 119: -1.62 -0.62 -4.95; O 148: -5.94 0.65 -1.92; O 102: -0.39 4.33 1.75; In 6: -4.90 2.04 1.54; Ga 32: -0.44 5.12 0.02; Ga 29: 1.78 -3.40 0.51; In 7: -3.56 -2.86 -0.47; Ga 45: 3.69 -1.21 0.18; O 88: -2.98 2.77 -4.93", "nuclei": [{"nucleus": "²H of atom 167", "is": "an H on metal", "neighbours_(and_how_many_O_each_metal_has)": "Zn at 1.63 Å (3 O), In at 1.89 Å (4 O); nearest O at 2.73 and 2.77 Å", "C_Q_MHz": {"r²SCAN": 0.082, "LAK": 0.085, "HSE06": 0.084}, "η": {"r²SCAN": 0.12, "LAK": 0.12, "HSE06": 0.12}}, {"nucleus": "²H of atom 168", "is": "an H on metal", "neighbours_(and_how_many_O_each_metal_has)": "In at 1.69 Å (4 O); nearest O at 2.42 and 2.87 Å", "C_Q_MHz": {"r²SCAN": 0.069, "LAK": 0.072, "HSE06": 0.069}, "η": {"r²SCAN": 0.07, "LAK": 0.07, "HSE06": 0.08}}, {"nucleus": "¹⁷O of atom 130", "is": "the most changed O within 4 Å", "neighbours_(and_how_many_O_each_metal_has)": "Zn at 1.92 Å (5 O), In at 2.02 Å (5 O), In at 2.06 Å (4 O)", "from_the_defect_Å": 2.77, "in_the_perfect_film": "In at 2.04 Å (4 O), In at 2.13 Å (5 O), In at 2.16 Å (6 O)", "moved_from_there_Å": 1.06, "in_the_perfect_film_in_r²SCAN": {"C_Q_MHz": 3.36, "η": 0.85}, "C_Q_MHz": {"r²SCAN": 5.3, "LAK": 4.81, "HSE06": 5.55}, "η": {"r²SCAN": 0.12, "LAK": 0.13, "HSE06": 0.13}}, {"nucleus": "⁶⁷Zn of atom 54", "is": "the nearest metal to an H on metal", "neighbours": "O at 1.90, 1.98 and 2.05 Å; H at 1.63 Å; nearest metal In at 3.26 Å", "from_the_defect_Å": 1.63, "in_the_perfect_film": "O at 1.90, 1.94, 1.96 and 2.16 Å; nearest metal Zn at 2.79 Å", "moved_from_there_Å": 0.83, "in_the_perfect_film_in_r²SCAN": {"C_Q_MHz": 31.7, "η": 0.5}, "C_Q_MHz": {"r²SCAN": -14.9, "LAK": -15.0, "HSE06": -15.6}, "η": {"r²SCAN": 0.86, "LAK": 0.86, "HSE06": 0.84}}, {"nucleus": "¹¹⁵In of atom 4", "is": "the nearest metal to an H on metal", "neighbours": "O at 2.06, 2.14, 2.21 and 2.63 Å; H at 1.69 Å; nearest metal In at 3.17 Å", "from_the_defect_Å": 1.69, "in_the_perfect_film": "O at 2.07, 2.11, 2.13, 2.19 and 2.24 Å; nearest metal In at 3.20 Å", "moved_from_there_Å": 0.63, "in_the_perfect_film_in_r²SCAN": {"C_Q_MHz": 289, "η": 0.77}, "C_Q_MHz": {"r²SCAN": -591, "LAK": -578, "HSE06": -620}, "η": {"r²SCAN": 0.21, "LAK": 0.21, "HSE06": 0.21}}], "other_atoms_within_4_Å": {"columns": "the atom (and its neighbours), its distance from the defect in Å, C_Q in MHz in the perfect film in r²SCAN, the same here in r²SCAN, LAK and HSE06, and η here in r²SCAN", "rows": ["In 16 (4 O and 1 H, was 4 O) 1.89 319 -229 -227 -244 0.72", "O 109 (Ga3) 2.42 4.34 4.58 4.31 4.72 0.94", "O 156 (Ga2Zn) 2.57 5.88 5.38 4.96 5.60 0.17", "Zn 57 (3 O, was 4 O) 2.58 20.2 46.4 46.9 47.3 0.77", "Ga 31 (4 O) 2.71 14.0 23.8 23.6 24.6 0.58", "O 162 (GaZn3) 2.73 -2.93 -1.98 -1.93 -2.03 0.46", "O 128 (InGaZn) 2.82 -4.69 4.84 4.50 5.04 0.43", "O 154 (InZn3) 2.94 1.62 2.90 2.83 2.91 0.93", "O 131 (In3Zn, was In2Zn) 3.01 -3.44 -3.29 -3.02 -3.53 0.69", "O 152 (InGaZn) 3.03 5.39 5.25 4.85 5.46 0.55", "O 108 (Ga2Zn) 3.08 5.07 5.19 4.85 5.40 0.82", "O 153 (GaZn2) 3.08 5.33 4.40 4.05 4.58 0.21", "Ga 41 (4 O) 3.09 17.8 12.4 12.5 12.9 0.53", "Zn 62 (5 O, was 4 O) 3.19 -26.4 12.9 13.2 13.0 0.84", "O 83 (In3Zn) 3.20 1.54 -2.06 1.93 -2.17 0.84", "O 122 (In4) 3.24 -1.61 2.69 2.52 2.84 0.81", "O 99 (In2GaZn) 3.25 -2.72 -2.74 -2.69 -2.76 0.21", "In 5 (5 O) 3.29 410 252 248 265 0.58", "Ga 38 (4 O) 3.30 -15.4 15.3 15.2 16.0 0.91", "O 147 (Ga3, was Ga3Zn) 3.30 3.20 4.43 4.15 4.62 0.13", "O 101 (InGaZn) 3.33 5.32 5.46 4.99 5.70 0.31", "Zn 67 (4 O) 3.43 9.5 -5.5 -5.7 -6.0 0.79", "O 119 (In2Ga) 3.59 4.62 5.24 4.91 5.49 0.18", "O 148 (In2Zn) 3.65 -3.28 1.53 1.51 1.53 0.63", "O 102 (GaZn3) 3.80 2.21 2.38 2.31 2.44 0.17", "In 6 (6 O) 3.85 -227 -218 -217 -231 0.54", "Ga 32 (4 O) 3.86 19.5 13.9 13.9 14.4 0.80", "Ga 29 (4 O) 3.88 18.5 -16.9 -16.9 -17.7 0.98", "In 7 (5 O, was 6 O) 3.89 183 344 341 365 0.22", "Ga 45 (5 O) 3.89 13.7 10.9 10.9 11.3 0.53", "O 88 (InGa2) 3.97 5.50 5.51 5.16 5.71 0.33"]}, "run_times": ["r²SCAN ground state, with core levels and field gradients, in VASP, 2 runs (168 to 169 atoms): 681 to 700 s each on 16 vCPUs (Intel Xeon).", "LAK ground state, with core levels and field gradients, in VASP (169 atoms): 875 s on 16 vCPUs (AMD EPYC).", "HSE06 ground state, with core levels and field gradients, in VASP (169 atoms): 3,226 s on 16 vCPUs (AMD EPYC)."]}